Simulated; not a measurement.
{"formula": "LiCoCl3", "space_group": "P2_1/m", "property": "refractive index and optical absorption", "method": {"name": "r²SCAN+U+rVV10 by independent particles, moved to HSE06's gap, without excitons, local fields, phonons or spin–orbit coupling", "program": "dft", "known_error": "We have no test on magnets, and in our tests on 54 other crystals with direct gaps over 1.2 eV, it missed the refractive index measured below the gap by 3% on average."}, "notes": ["In a magnet one shift for all transitions is crude, and those within an ion's own shell, which colour many such crystals, are missing. Local fields would lower the index and the absorption most for light polarised perpendicular to its layers. In our tests on four layered semiconductors, that index less the one within the layers was 0.2 to 0.6 too high, so a large birefringence may be half the real one, and a small one many times too small or of the wrong sign.", "The onsets share the error of HSE06's gap. In our tests on 44 magnetic insulators of 3d metals, HSE06 missed the measured gap, mostly an edge of absorption, by 0.7 eV on average, and was usually too wide.", "The remaining notes are on the crystal's structure and ground state.", "In our tests on five chlorides and bromides, the gap in r²SCAN with a U was up to 1.5 eV too narrow.", "r²SCAN+U+rVV10 can choose the wrong magnetic order, or give one to a crystal that really has none."], "caution": "The crystal's structure or ground state is in some doubt; see the notes after the results.", "structure": {"cell": {"a": 7.041, "b": 3.653, "c": 8.849, "beta": 100.72}, "sites": [["Li", "2e", 0.1817, 0.25, 0.1314], ["Co", "2e", 0.2949, 0.25, 0.6951], ["Cl", "2e", 0.068, 0.25, 0.8486], ["Cl", "2e", 0.5908, 0.25, 0.8446], ["Cl", "2e", 0.7467, 0.25, 0.4639]], "relaxed_in": "r²SCAN+U+rVV10 (U = 2.3 eV on Co)", "starting_structure": "a calculated one from the Alexandria database"}, "values": {"refractive_index_at_long_wavelengths": 1.71, "electronic_permittivity": 2.94, "refractive_index_at_589_nm": 1.74, "refractive_index_at_589_nm_by_polarisation": {"at 4° from c": 1.73, "along b": 1.74, "nearly perpendicular to the bc plane": 1.75}, "birefringence_at_long_wavelengths": 0.021, "birefringence_at_589_nm": 0.024, "abbe_number": 37, "onset_of_direct_absorption_at_1_per_μm_eV": 4.65, "onset_above_band_gap_eV": 0.1, "onset_of_direct_absorption_at_10_per_μm_eV": 4.82, "direct_absorption_at_589_nm_per_μm": 0, "efficiency_of_an_ideal_solar_cell_0.5_μm_thick_by_direct_absorption_percent": 0.0}, "ground_state": {"method": "r²SCAN+U+rVV10", "program": "dft", "energy_above_hull_meV_per_atom": 62, "magnetic_order": "antiferromagnetic"}, "notes_on_the_results": {"notes": ["Every transition is moved up by 1.06 eV, which makes the least direct gap 4.56 eV, as in HSE06. That is also its band gap, to within 0.02 eV.", "The transition across r²SCAN+U+rVV10's least direct gap is forbidden or nearly so: its Kane energy 2|p|²/m is under 0.01 eV. No transition at that point up to 3.0 eV higher has a mean Kane energy of 1 eV.", "The polarisations' onsets lie close together: their spread, from where one reaches 1 per μm to where all do, is 0.06 eV.", "Up to 12 eV, the mean ε₂, smoothed by 0.1 eV, has peaks of 0.89 at 4.9 eV and 0.94 at 5.8 eV.", "The remaining notes are on the crystal's structure and ground state.", "The crystal's relaxation moved far from the starting structure."]}, "run_times": {"this_property": ["HSE06 single point with band energies (20 atoms, 18 k-points, bands at 7 k-points, spin-polarised): 42 s on 16 vCPUs (AMD EPYC).", "r²SCAN+U+rVV10 single point with independent-particle optics (20 atoms, 100 k-points, 186 bands, k·p interpolation between the k-points, spin-polarised): 71 s on 16 vCPUs (AMD EPYC).", "r²SCAN+U+rVV10 single point with independent-particle optics (20 atoms, 100 k-points, 1 k-point for the optics, 59 empty bands, spin-polarised): 2.6 min on 16 vCPUs (Intel Xeon).", "Together these used 73 vCPU-minutes."]}}